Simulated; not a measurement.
{"formula": "Mg4TeSe3", "space_group": "R3m", "property": "pair of antisites", "of": {"defect": "Mg and Te on each other's sites", "ends_as": "another defect, in which an exchanged atom lies far from the site that it was given", "charge": 0}, "method": {"name": "r²SCAN+rVV10 supercell, relaxed in a fixed cell", "program": "dft", "known_error": "It wasn't checked against measurement; in our tests larger cells changed it by up to 0.52 eV, and may change it by more where the two atoms aren't neighbours or leave their sites."}, "notes": ["Two nearby atoms of unlike elements, from among Mg and Te, were exchanged in a supercell of 64 atoms that repeats every 11.3 Å, and all atoms were relaxed in the fixed cell.", "Only the neutral defect was calculated, though in a crystal with a gap a charged one may cost less.", "An element's sites are numbered in the order in which the structure lists them.", "The values leave out spin–orbit coupling.", "The remaining notes are on the crystal's structure and ground state.", "The gap in r²SCAN+rVV10 is typically 20 to 30% too narrow, by our tests.", "With spin–orbit coupling a gap in r²SCAN+rVV10 is usually too narrow, so it needn't be nearer the real one than the gap without."], "structure": {"cell": {"a": 4.278, "c": 42.023}, "sites": [["Mg", "3a", 0, 0, 0], ["Mg", "3a", 0, 0, 0.2403], ["Mg", "3a", 0, 0, 0.4936], ["Mg", "3a", 0, 0, 0.7467], ["Te", "3a", 0, 0, 0.3065], ["Se", "3a", 0, 0, 0.0611], ["Se", "3a", 0, 0, 0.5547], ["Se", "3a", 0, 0, 0.8078]], "relaxed_in": "r²SCAN+rVV10", "starting_structure": "a calculated one, made by putting other elements into a structure from the Materials Project or the Crystallography Open Database and relaxing it with the learned potential PET-OMat"}, "values": {"energy_to_exchange_two_nearby_atoms_eV": 6.64}, "ground_state": {"method": "r²SCAN+rVV10", "program": "dft", "energy_above_hull_meV_per_atom": 37, "magnetic_order": "none"}, "notes_on_the_results": {"notes": ["The cheapest pair that stays exchanged is Mg1–Te (5.07 Å), whose exchange takes 6.64 eV.", "The exchanged Te ends 1.4 Å and the exchanged Mg ends 2.0 Å from the site that it was given, so the energy is that of what the swap turns into, and not of a plain pair of antisites. The distances that shorten by 0.4 Å or more, to under 3.6 Å, are 2 Mg–Te from 4.28 to 2.80 Å, 2 Mg–Te from 4.28 to 2.94 Å, 1 Mg–Se from 4.35 to 2.74 Å, 1 Mg–Te from 4.17 to 3.47 Å, 2 Mg–Mg from 5.10 to 3.51 Å and 1 Se–Te from 4.35 to 3.59 Å. In all, 2 Te and 1 Mg move by 0.9 to 2.0 Å.", "The crystal's gap in r²SCAN+rVV10 is 2.17 eV, and the swap leaves 2.0 electrons in it, about 0.3 eV above the valence band, and 2.0 electrons in it, about 0.7 eV above the valence band.", "A learned potential (PET-OMat) gave DFT its first guesses. It also pushed the atoms around this pair to look for other minima, and the lowest that it reached in that way led DFT to a higher form. Also relaxed: Mg1–Te (5.07 Å) from a pushed guess, 0.09 eV higher; Mg4–Te (5.13 Å) from its first guess, 0.23 eV higher; Mg4–Te (5.13 Å) from a pushed guess, 0.77 eV higher. Mg1–Te (2.72 Å), Mg2–Te (2.78 Å) and Mg2–Te (5.10 Å) don't count, since on relaxing one of the two atoms goes back to its own site. But the exchange of Mg1–Te (2.72 Å) then leaves another defect, with an atom of Te 2.9 Å from the nearest Te site. That takes only about 4.9 eV, on the relaxation's k-points and with no further check, so the crystal may disorder more easily than its swap suggests. A further pair was relaxed only with that potential, which can't rule out Mg3–Te (6.62 Å)."]}, "run_times": {"this_property": ["The learned potential PET-OMat, relaxations of a supercell with an antisite pair, 2 runs (64 atoms): 63 s (4 defect positions) and 81 s (2 defect positions) on 16 vCPUs.", "r²SCAN+rVV10 relaxation in a fixed cell, 7 runs (64 atoms, 4 k-points): from 36 s (7 steps) to 97 s (14 steps) on 16 vCPUs, summing to 7.4 min.", "r²SCAN+rVV10 relaxation in a fixed cell, 2 runs (64 atoms, 4 k-points): 5 s (5 steps) and 11 s (28 steps) on one H100 GPU.", "r²SCAN+rVV10 single point, 8 runs: from 8 s (8 atoms, 32 k-points) to 12 min (64 atoms, 4 k-points, spin-polarised) on 4 vCPUs, summing to 23 min.", "r²SCAN+rVV10 single point, 3 runs (64 atoms): from 5 s (12 k-points) to 5 s (4 k-points, spin-polarised) on one H100 GPU, summing to 14 s.", "r²SCAN+rVV10 single point, 8 runs (64 atoms, 4 k-points, spin-polarised): 32 to 97 s each on 16 vCPUs, summing to 6.4 min.", "Together these used 5.9 vCPU-hours and 30 s of an H100.", "Its runs, timed or not, include those on the perfect crystal."]}}